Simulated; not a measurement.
{"series": "Fe adatoms at steps of Ir", "what_changes": "the step", "about": "These values are gathered from the members' own records, and the series may have further members that aren't given here. A pair of members is compared in the methods that have both. The methods disagree on it if two put it in opposite orders, each by more than any stated margin, and it's otherwise too close to tell if one is within that margin. Signs are counted likewise. A percentage is null where the mean size is within the margin. Agreement between methods doesn't show that they're right.", "quantities": [{"quantity": "barrier for hopping along the step's foot, in eV", "methods_and_checks": ["Plane-wave PAW in the DFT code. Sites and paths were searched on a learned potential that was corrected to each member's first method, and were converged in every semilocal one, while any hybrid's values are single points. The steps lie only four to six rows apart, and wider terraces weren't tried. That, the slab's thinness and its k-mesh can each move a small value by a large part of itself. A barrier for hopping is the highest saddle on the lowest route that was found from the adatom's lowest site to a copy of it, less that site's energy. Against 5 measured barriers along steps, r²SCAN+rVV10's median error is 35% (0.27 eV), and against 10 measured Ehrlich–Schwoebel barriers it is 0.15 eV (120% of their mean size), with 0.68 eV the worst. PBEsol's are 39% and 136%, and RPBE's 30% and 98%. Always guessing the median measured value would err by 18% and 0.05 eV (44%), so both miss our marks. It was noticed afterwards that one measured descent probably counts from a trap at the step's brink. Counted so, r²SCAN+rVV10's median error falls to 0.10 eV (85%), which still misses. Real steps have kinks, at which descent can be easier."], "members": [{"member": "a B step (with a triangular microfacet) of Ir(111)", "note": "Its own record lists a doubt.", "r²SCAN+rVV10": 0.63, "PBEsol": 0.583, "RPBE": 0.521}, {"member": "a close-packed step of Ir(100)", "r²SCAN+rVV10": 0.774, "PBEsol": 0.86, "RPBE": 0.735}, {"member": "an A step (with a square microfacet) of Ir(111)", "r²SCAN+rVV10": 0.781, "PBEsol": 0.881, "RPBE": 0.76}], "agreement": {"margin": 0.02, "all methods": {"on_each_member's_sign": {"agree": 3, "disagree": 0}, "on_each_pair's_order": {"agree": 2, "disagree": 0, "too_close_to_tell": 1}}, "PBEsol against r²SCAN+rVV10": {"on_each_member's_sign": {"agree": 3, "disagree": 0}, "on_each_pair's_order": {"agree": 2, "disagree": 0, "too_close_to_tell": 1}, "mean_difference": 0.0463, "mean_absolute_difference_as_percent_of_the_mean_size": 10.7, "mean_absolute_difference_in_changes_between_members_as_percent_of_their_mean_size": 97.4}, "RPBE against r²SCAN+rVV10": {"on_each_member's_sign": {"agree": 3, "disagree": 0}, "on_each_pair's_order": {"agree": 2, "disagree": 0, "too_close_to_tell": 1}, "mean_difference": -0.0563, "mean_absolute_difference_as_percent_of_the_mean_size": 7.7, "mean_absolute_difference_in_changes_between_members_as_percent_of_their_mean_size": 58.3}}}, {"quantity": "Ehrlich–Schwoebel barrier, by a hop, in eV", "methods_and_checks": ["Plane-wave PAW in the DFT code. Sites and paths were searched on a learned potential that was corrected to each member's first method, and were converged in every semilocal one, while any hybrid's values are single points. The steps lie only four to six rows apart, and wider terraces weren't tried. That, the slab's thinness and its k-mesh can each move a small value by a large part of itself. An Ehrlich–Schwoebel barrier is the descent's saddle less that of the terrace's hop. Against 5 measured barriers along steps, r²SCAN+rVV10's median error is 35% (0.27 eV), and against 10 measured Ehrlich–Schwoebel barriers it is 0.15 eV (120% of their mean size), with 0.68 eV the worst. PBEsol's are 39% and 136%, and RPBE's 30% and 98%. Always guessing the median measured value would err by 18% and 0.05 eV (44%), so both miss our marks. It was noticed afterwards that one measured descent probably counts from a trap at the step's brink. Counted so, r²SCAN+rVV10's median error falls to 0.10 eV (85%), which still misses. Real steps have kinks, at which descent can be easier."], "members": [{"member": "a B step (with a triangular microfacet) of Ir(111)", "note": "Its own record lists a doubt.", "r²SCAN+rVV10": 0.32, "PBEsol": 0.215, "RPBE": 0.194}, {"member": "a close-packed step of Ir(100)", "r²SCAN+rVV10": 0.408, "PBEsol": 0.382, "RPBE": 0.299}, {"member": "an A step (with a square microfacet) of Ir(111)", "r²SCAN+rVV10": 0.253, "PBEsol": 0.166, "RPBE": 0.122}], "agreement": {"margin": 0.02, "all methods": {"on_each_member's_sign": {"agree": 3, "disagree": 0}, "on_each_pair's_order": {"agree": 3, "disagree": 0}}, "PBEsol against r²SCAN+rVV10": {"on_each_member's_sign": {"agree": 3, "disagree": 0}, "on_each_pair's_order": {"agree": 3, "disagree": 0}, "mean_difference": -0.0727, "mean_absolute_difference_as_percent_of_the_mean_size": 22.2, "mean_absolute_difference_in_changes_between_members_as_percent_of_their_mean_size": 51.0}, "RPBE against r²SCAN+rVV10": {"on_each_member's_sign": {"agree": 3, "disagree": 0}, "on_each_pair's_order": {"agree": 3, "disagree": 0}, "mean_difference": -0.122, "mean_absolute_difference_as_percent_of_the_mean_size": 37.3, "mean_absolute_difference_in_changes_between_members_as_percent_of_their_mean_size": 14.2}}}, {"quantity": "Ehrlich–Schwoebel barrier, by exchange, in eV", "methods_and_checks": ["Plane-wave PAW in the DFT code. Sites and paths were searched on a learned potential that was corrected to each member's first method, and were converged in every semilocal one, while any hybrid's values are single points. The steps lie only four to six rows apart, and wider terraces weren't tried. That, the slab's thinness and its k-mesh can each move a small value by a large part of itself. An Ehrlich–Schwoebel barrier is the descent's saddle less that of the terrace's hop. Against 5 measured barriers along steps, r²SCAN+rVV10's median error is 35% (0.27 eV), and against 10 measured Ehrlich–Schwoebel barriers it is 0.15 eV (120% of their mean size), with 0.68 eV the worst. PBEsol's are 39% and 136%, and RPBE's 30% and 98%. Always guessing the median measured value would err by 18% and 0.05 eV (44%), so both miss our marks. It was noticed afterwards that one measured descent probably counts from a trap at the step's brink. Counted so, r²SCAN+rVV10's median error falls to 0.10 eV (85%), which still misses. Real steps have kinks, at which descent can be easier."], "members": [{"member": "a B step (with a triangular microfacet) of Ir(111)", "note": "Its own record lists a doubt.", "r²SCAN+rVV10": 0.573, "PBEsol": 0.551, "RPBE": 0.561}, {"member": "a close-packed step of Ir(100)", "r²SCAN+rVV10": 0.708, "PBEsol": 0.71, "RPBE": 0.636}, {"member": "an A step (with a square microfacet) of Ir(111)", "r²SCAN+rVV10": 0.651, "PBEsol": 0.619, "RPBE": 0.559}], "agreement": {"margin": 0.02, "all methods": {"on_each_member's_sign": {"agree": 3, "disagree": 0}, "on_each_pair's_order": {"agree": 2, "disagree": 0, "too_close_to_tell": 1}}, "PBEsol against r²SCAN+rVV10": {"on_each_member's_sign": {"agree": 3, "disagree": 0}, "on_each_pair's_order": {"agree": 3, "disagree": 0}, "mean_difference": -0.0173, "mean_absolute_difference_as_percent_of_the_mean_size": 2.9, "mean_absolute_difference_in_changes_between_members_as_percent_of_their_mean_size": 25.2}, "RPBE against r²SCAN+rVV10": {"on_each_member's_sign": {"agree": 3, "disagree": 0}, "on_each_pair's_order": {"agree": 2, "disagree": 0, "too_close_to_tell": 1}, "mean_difference": -0.0587, "mean_absolute_difference_as_percent_of_the_mean_size": 9.1, "mean_absolute_difference_in_changes_between_members_as_percent_of_their_mean_size": 59.3}}}, {"quantity": "energy at the step's foot, from the terrace, in eV", "methods_and_checks": ["Plane-wave PAW in the DFT code. Sites and paths were searched on a learned potential that was corrected to each member's first method, and were converged in every semilocal one, while any hybrid's values are single points. The steps lie only four to six rows apart, and wider terraces weren't tried. That, the slab's thinness and its k-mesh can each move a small value by a large part of itself. It is negative where the step's foot binds the adatom more strongly than the terrace does. It wasn't checked against measurements."], "members": [{"member": "a B step (with a triangular microfacet) of Ir(111)", "note": "Its own record lists a doubt.", "r²SCAN+rVV10": -0.843, "PBEsol": -0.819, "RPBE": -0.645}, {"member": "a close-packed step of Ir(100)", "r²SCAN+rVV10": -0.223, "PBEsol": -0.274, "RPBE": -0.18}, {"member": "an A step (with a square microfacet) of Ir(111)", "r²SCAN+rVV10": -1.214, "PBEsol": -1.231, "RPBE": -1.033}], "agreement": {"margin": 0.02, "all methods": {"on_each_member's_sign": {"agree": 3, "disagree": 0}, "on_each_pair's_order": {"agree": 3, "disagree": 0}}, "PBEsol against r²SCAN+rVV10": {"on_each_member's_sign": {"agree": 3, "disagree": 0}, "on_each_pair's_order": {"agree": 3, "disagree": 0}, "mean_difference": -0.0147, "mean_absolute_difference_as_percent_of_the_mean_size": 4.0, "mean_absolute_difference_in_changes_between_members_as_percent_of_their_mean_size": 7.6}, "RPBE against r²SCAN+rVV10": {"on_each_member's_sign": {"agree": 3, "disagree": 0}, "on_each_pair's_order": {"agree": 3, "disagree": 0}, "mean_difference": 0.141, "mean_absolute_difference_as_percent_of_the_mean_size": 18.5, "mean_absolute_difference_in_changes_between_members_as_percent_of_their_mean_size": 15.6}}}, {"quantity": "adsorption energy at the step's foot, in eV", "methods_and_checks": ["Plane-wave PAW in the DFT code. Sites and paths were searched on a learned potential that was corrected to each member's first method, and were converged in every semilocal one, while any hybrid's values are single points. The steps lie only four to six rows apart, and wider terraces weren't tried. That, the slab's thinness and its k-mesh can each move a small value by a large part of itself. An adsorption energy is from the clean slab and the free atom, and is negative where the atom binds. Against 26 measured adsorption energies of metal atoms, nearly all on metals, r²SCAN+rVV10's median error is 26% (0.53 eV; always guessing the measured median gives 15%), and it binds too strongly in 21. That misses our mark of 10%."], "members": [{"member": "a B step (with a triangular microfacet) of Ir(111)", "note": "Its own record lists a doubt.", "r²SCAN+rVV10": -5.408, "PBEsol": -5.755, "RPBE": -4.492}, {"member": "a close-packed step of Ir(100)", "r²SCAN+rVV10": -5.773, "PBEsol": -6.157, "RPBE": -4.862}, {"member": "an A step (with a square microfacet) of Ir(111)", "r²SCAN+rVV10": -5.775, "PBEsol": -6.15, "RPBE": -4.865}], "agreement": {"margin": 0.02, "all methods": {"on_each_member's_sign": {"agree": 3, "disagree": 0}, "on_each_pair's_order": {"agree": 2, "disagree": 0, "too_close_to_tell": 1}}, "PBEsol against r²SCAN+rVV10": {"on_each_member's_sign": {"agree": 3, "disagree": 0}, "on_each_pair's_order": {"agree": 2, "disagree": 0, "too_close_to_tell": 1}, "mean_difference": -0.369, "mean_absolute_difference_as_percent_of_the_mean_size": 6.5, "mean_absolute_difference_in_changes_between_members_as_percent_of_their_mean_size": 10.1}, "RPBE against r²SCAN+rVV10": {"on_each_member's_sign": {"agree": 3, "disagree": 0}, "on_each_pair's_order": {"agree": 2, "disagree": 0, "too_close_to_tell": 1}, "mean_difference": 0.912, "mean_absolute_difference_as_percent_of_the_mean_size": 16.1, "mean_absolute_difference_in_changes_between_members_as_percent_of_their_mean_size": 1.6}}}]}